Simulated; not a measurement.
{"formula": "MgGa2SiN4", "space_group": "I-42m", "property": "lattice thermal conductivity", "of": {"temperature_K": 300}, "method": {"name": "the phonons' Boltzmann equation with three-phonon, four-phonon and isotope scattering, and wave-like tunnelling between branches, on forces from r²SCAN", "program": "The DFT code, phono3py 4.13 and FourPhonon 1.3, with our own scripts for the force constants", "known_error": "In our test of r²SCAN near 300 K on 44 crystals that are bonded in three dimensions, it lay typically 13% above single crystals' measured values and 50% above polycrystals', and one in ten was off by a factor of 2."}, "notes": ["The crystal is taken as perfectly ordered, and any mixing of its elements on one kind of site, as in a solid solution, would usually lower the conductivity, and greatly if their masses differ widely.", "The conductivity is a mean over directions, for the perfect lattice as it is at 0 K, whether or not that survives to this temperature.", "The force constants were fitted to the forces in 140 randomly displaced supercells, with Born charges found by perturbation theory with r²SCAN.", "The strongest bonds set the cubic forces' share, which says little of a loosely held atom.", "The carriers' medians are weighted by the heat that each mode carries, and that of the free path needn't be the product of the other two. These medians follow whichever modes still carry the heat, so more scattering can raise them.", "Branches are counted from the lowest at each wavevector.", "The phonons' mesh has 1,210 wavevectors, and a listed mode's share of the heat is that of all its equivalent wavevectors together. The modes nearest Γ also stand for the longer waves that the mesh misses, so their shares, and those of the lowest frequencies, depend on the mesh.", "The grains' walls are taken to scatter every phonon. The values by axis within one grain have the bulk crystal's tunnelling.", "Wavevectors q are in the reciprocal axes of the conventional cell.", "The remaining notes are on the crystal's structure and ground state.", "The gap in r²SCAN is typically 20 to 30% too narrow, by our tests."], "values": {"conductivity_W_per_m_K": 86, "conductivity_by_axis_W_per_m_K": {"a": 89, "b": 89, "c": 81}, "isotopically_pure_conductivity_W_per_m_K": 92, "conductivity_in_100_nm_grains_W_per_m_K": 27, "conductivity_by_axis_within_one_100_nm_grain_W_per_m_K": {"a": 29, "b": 29, "c": 23}, "frequency_below_which_heat_is_carried_in_100_nm_grains_cm-1": {"50%": 148, "90%": 287}, "percent_of_heat_by_the_lowest_three_branches_in_100_nm_grains": 70, "lattice_thermal_diffusivity_mm2_per_s": 35, "isochoric_heat_capacity_MJ_per_m3_K": 2.47, "heat_carriers": {"median_free_path_nm": 300, "median_speed_km_per_s": 5.0, "median_lifetime_ps": 50, "percent_of_heat_capacity_that_carries_half_the_heat": 1.1}, "frequency_below_which_heat_is_carried_cm-1": {"50%": 104, "90%": 193}, "percent_of_heat_by_frequency_cm-1": {"0 to 50": 13, "50 to 100": 37, "100 to 150": 30, "150 to 200": 12, "200 to 250": 3, "250 to 300": 3, "over 300": 3}, "percent_of_heat_by_branch": {"1": 36, "2": 27, "3": 26, "4": 3, "5": 2, "6": 1, "7 to 24": 6}, "modes_that_carry_the_most_heat": [{"branch": 3, "at": "q = (1/11, 0, 0)", "equivalent_wavevectors": 4, "frequency_cm-1": 53, "speed_km_per_s": 7.9, "lifetime_ps": 240, "percent_of_heat": 4.7}, {"branch": 1, "at": "q = (1/11, 0, 0)", "equivalent_wavevectors": 4, "frequency_cm-1": 33, "speed_km_per_s": 5.0, "lifetime_ps": 550, "percent_of_heat": 4.3}, {"branch": 3, "at": "q = (1/11, 0, 1/5)", "equivalent_wavevectors": 8, "frequency_cm-1": 91, "speed_km_per_s": 8.5, "lifetime_ps": 85, "percent_of_heat": 3.6}, {"branch": 3, "at": "q = (0, 0, 1/5)", "equivalent_wavevectors": 2, "frequency_cm-1": 57, "speed_km_per_s": 7.2, "lifetime_ps": 260, "percent_of_heat": 2.5}, {"branch": 2, "at": "q = (1/11, 0, 0)", "equivalent_wavevectors": 4, "frequency_cm-1": 40, "speed_km_per_s": 5.9, "lifetime_ps": 240, "percent_of_heat": 2.5}, {"branch": 1, "at": "q = (2/11, 1/11, 1/5)", "equivalent_wavevectors": 16, "frequency_cm-1": 72, "speed_km_per_s": 5.3, "lifetime_ps": 100, "percent_of_heat": 2.4}, {"branch": 3, "at": "q = (1/11, 1/11, 0)", "equivalent_wavevectors": 4, "frequency_cm-1": 80, "speed_km_per_s": 8.2, "lifetime_ps": 100, "percent_of_heat": 1.8}, {"branch": 2, "at": "q = (1/11, 0, 1/5)", "equivalent_wavevectors": 8, "frequency_cm-1": 61, "speed_km_per_s": 5.7, "lifetime_ps": 92, "percent_of_heat": 1.8}], "heat_capacity_weighted_anharmonic_linewidth_percent_of_frequency": 0.37, "cubic_forces_at_classical_thermal_displacements_percent_of_harmonic": 13, "four_phonon_percent_of_heat_carrying_phonons_scattering": 2, "tunnelling_percent_of_conductivity": 0}, "structure": {"cell": {"a": 4.538, "c": 8.505}, "sites": [["Mg", "2a", 0, 0, 0], ["Ga", "4d", 0, 0.5, 0.25], ["Si", "2b", 0, 0, 0.5], ["N", "8i", 0.2211, 0.2211, 0.3793]], "relaxed_in": "r²SCAN", "starting_structure": "a calculated one from the Alexandria database"}, "ground_state": {"method": "r²SCAN", "program": "dft", "energy_above_hull_meV_per_atom": 29, "magnetic_order": "none"}, "notes_on_the_results": {"notes": ["The conductivity would be 2% higher without four-phonon scattering, and unchanged in the relaxation-time approximation.", "Our own correction for the longest sound waves, which phono3py's mesh samples poorly, gives 13% of the conductivity.", "By the fitted force constants, the lowest optical mode at Γ is 212 cm⁻¹, moving the atoms mostly along c, with 97% of its kinetic energy on Ga; and the lowest mode of the waves that double the cell, at q = (1/2, 1/2, 0), is 147 cm⁻¹, moving the atoms mostly along c, with 74% of its kinetic energy on Ga and 15% on N.", "A separate calculation of its harmonic spectrum, by frozen waves, found no imaginary mode at its own wavevectors."]}, "run_times": {"this_property": ["Drawing of randomly displaced supercells: 1 s on 4 vCPUs (Intel Xeon).", "r²SCAN single point, 144 runs: from 6 s (24 atoms, 9 k-points) to 22 s (40 atoms, 16 k-points) on 4 vCPUs (AMD EPYC), summing to 28 min.", "r²SCAN DFPT permittivity and Born charges with their ground state (8 atoms, 5×5×5 k-mesh, further k-points of its own for the field's response): 12 s on 4 vCPUs (AMD EPYC).", "phono3py and FourPhonon, phonon Boltzmann transport with three-phonon scattering and randomly sampled four-phonon processes, after a fit of force constants to given forces (8 atoms, 1,210 three-phonon q-points): 3.1 min on 16 vCPUs (Intel Xeon).", "Together these used 2.7 vCPU-hours."]}}